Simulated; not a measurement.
{"formula": "Sr2Pt2Bi", "space_group": "C2/c", "property": "optical response and colour of a metal", "method": {"name": "r²SCAN+rVV10", "program": "dft", "known_error": "In our tests on 21 metals, its reflectance near 633 nm missed the measured one by 4 percentage points in the median, but by 19 to 28 in copper, TiN and AuAl₂, and in an earlier test by 38 in VN."}, "notes": ["The spectrum is that of independent particles, without local fields or spin–orbit coupling. The free electrons' damping isn't calculated, but taken as 0.1 eV. The transitions between bands are smeared by 0.1 eV, and their lifetimes, which would smooth peaks and dips, are left out.", "A reflectance is a flat surface's at normal incidence, and the colour is that of its mirror reflection in daylight. They and ε are means over polarisations. The film is free-standing and has that mean ε, and the sunlight is AM1.5G. The sphere is far smaller than the wavelength, and a value for a range is a mean over photon energy. The dip is the lowest clear local minimum from 390 to 750 nm, and its place is only rough.", "The lowest plasmon is taken as the first energy at which ε₁ rises through zero with an ε₂ under 2, or under 5 if that zero is sharp. The strongest peak of energy loss can lie far higher. Over 8 eV ε₁ often grazes zero, so the plasmon can be many eV wide, and another zero could have counted. Its energy hasn't been tested against measurement."], "values": {"unscreened_plasma_energy_of_free_electrons_eV": 2.66, "least_unscreened_plasma_energy_over_polarisations_eV": 2.04, "polarisation_of_plasmon_and_onset": "in the direction in which the crystal conducts best", "lowest_plasmon_eV": 11.45, "interband_onset_eV": null, "reflectance_percent": {"450 nm": 42, "550 nm": 46, "633 nm": 46, "650 nm": 44}, "permittivity_at_633_nm": {"ε1": 6.2, "ε2": 17}, "dip_in_reflectance": {"wavelength_nm": 690, "reflectance_percent": 42}, "interband_ε2": {"0.5 eV": 27, "0.75 eV": 16, "1 eV": 19, "1.25 eV": 18, "1.5 eV": 16, "2 eV": 17, "3 eV": 9.9, "5 eV": 7.0}, "colour_CIELAB": {"L*": 73, "a*": 0, "b*": 4, "C*": 4}, "sunlight_absorbed_by_an_opaque_piece_percent": 52, "daylight_through_a_10_nm_film_percent": 31, "width_of_hyperbolic_range_eV": 0.0, "absorption_of_a_small_sphere_in_water_um2_per_um3": {"400 to 700 nm": 18, "700 to 1350 nm": 6.9}, "mean_interband_ε2_from_800_to_2500_nm": 18}, "structure": {"cell": {"a": 10.337, "b": 5.891, "c": 8.586, "beta": 104.16}, "sites": [["Sr", "8f", 0.1488, 0.1503, 0.1502], ["Pt", "8f", 0.1391, 0.368, 0.4883], ["Bi", "4e", 0, 0.6628, 0.25]], "relaxed_in": "r²SCAN+rVV10", "starting_structure": "a calculated one from the Alexandria database"}, "ground_state": {"method": "r²SCAN+rVV10", "program": "dft", "energy_above_hull_meV_per_atom": 89, "magnetic_order": "none"}, "notes_on_the_results": {"notes": ["The free electrons' plasma energy is 2.66 eV (3.5 nearly perpendicular to the ab plane, 2.2 at 6° from a and 2.0 along b). The plasmon is given for light polarised in the direction in which the crystal conducts best. That polarisation's ε₁ first rises through zero at 1.67 eV, but with an ε₂ of 12 that is too damped to count as a plasmon. The lowest zero that is sharp, or has little loss, is the plasmon at 11.45 eV.", "For light polarised in the direction in which the crystal conducts best, the ε₂ of the transitions between bands is already over 1 at 0.3 eV, the lowest energy that is looked at, so no onset is given. A clear window, in which it stays under 1 just above the plasmon, is looked for only where the plasmon lies under 5 eV.", "At 633 nm, by axis, ε is 2.0 + 15i nearly perpendicular to the ab plane, 7.1 + 13i along b and 9.4 + 22i at 6° from a. Depending on the polarisation, the reflectance runs from 40 to 52%, a contrast of 12 points.", "The absorption of a small sphere of it in water has no strong, clear peak between 0.5 and 5 eV, but rises to 72 μm² per μm³ by 5 eV. The sphere's plasmon needs ε₁ near −3.5 and a small ε₂.", "From 2.03 eV to 4.02 eV, ε₁ is negative for one polarisation and positive for another, and that is the widest of several such stretches. But to count as hyperbolic it has to be larger in size than ε₂ in both, and no such range is 0.05 eV wide. Within that stretch it comes nearest at 3.29 eV, where ε is −3.0 + 9.4i at 12° from a and 2.4 + 7.5i at 26° from c."]}, "run_times": {"this_property": ["r²SCAN+rVV10 single point with independent-particle optics (10 atoms, 240 k-points, 183 bands, k·p interpolation between the k-points): 70 s on 16 vCPUs (AMD EPYC)."]}}